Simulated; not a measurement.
{"material": "amorphous Zr₅₉Hf₃₁Nb₁₀ oxide", "family": "amorphous high-κ oxides", "design": {"base": "Zr", "second": "Hf", "second_percent": 31, "third": "Nb", "third_percent": 10, "fourth": null, "fourth_percent": 0, "nitrogen": 0}, "nominal_atomic_percent": {"Hf": 10.16, "Nb": 3.28, "O": 67.21, "Zr": 19.34}, "method": "One cell of this glass, which learned potentials quenched from the melt and DFT then relaxed. One cell's values scatter about the glass's. Springs kept the hot anions from pairing. So fast a quench leaves more disorder than a real glass has, and the composition may really crystallise or unmix. VASP then calculated the cells in r²SCAN+rVV10 at one k-point, without spin. A cell counts as relaxed if no force is over 0.15 eV/Å. A learned potential proposes how the ions follow a strain or a field, and directions in which it slides are pinned. That can leave one cell's modulus a fifth too high. The moduli are Voigt's averages, an upper bound. Neighbours are counted within 1.32 times the cation's usual distance to its three nearest anions, and their means are over the cations. The mean bond length averages each kind of bond's median. The formation energy is from the elements' crystals and molecules, whose runs had their own cutoff and k-meshes, with no correction. The electrons' responses are plain r²SCAN's. The spectrum is of independent electrons on a finer mesh, with the empty bands raised by HSE06's shift. Tauc's line is fitted where α is 30,000 to 200,000 per cm, and no gap is given where it ends well below the cells' lowest transitions. The index is at 633 nm, from ε∞ in a finite field, with that spectrum's dispersion.", "check_against_measurements": {"summary": "Against measurements on dense films and bulk glasses of oxides and oxynitrides, this method's mean error, and its root-mean-square error in a change, were: density 1% low and 5% (45 cases); Young's modulus 18% low and 21% (29 cases); index 1% high and 3% (34 cases); dielectric constant κ 3% low and 37% (76 cases); Tauc gap 13% low and 23% (31 cases, and 1 with no value). Over amorphous materials of all sorts, they were 1% high and 2% for 50 bond lengths, and 1% high and 13% for 53 coordination numbers. No formation energy or thermal conductivity was compared.", "properties": {"density": {"bar": "met", "least_change_taken_as_resolved": "12%"}, "Young's modulus": {"bar": "missed, with an error in a change of 21% (23% among films), against a bar of 11% and 64% for predicting no change", "least_change_taken_as_resolved": "26%"}, "refractive index": {"bar": "missed, with an error in a change of 4.1% among films, against a bar of 3.5% and 19% for predicting no change", "least_change_taken_as_resolved": "7%"}, "dielectric constant κ": {"bar": "missed, with an error in a change of 37% (45% among films), against a bar of 15% and 90% for predicting no change", "least_change_taken_as_resolved": "57%"}, "Tauc gap": {"bar": "missed, with an error in a change of 23%, against a bar of 9% and 39% for predicting no change", "least_change_taken_as_resolved": "26%"}, "mean bond length": {"bar": "missed, with an error in a change of 2.7% among films, against a bar of 2% and 22% for predicting no change", "least_change_taken_as_resolved": "4%"}, "mean coordination number": {"bar": "missed, with an error in a change of 13% (15% among films), against a bar of 10% and 69% for predicting no change", "least_change_taken_as_resolved": "17%"}}}, "known_limit": "In the comparison with measurements, five of nine films with much La or Zr had a calculated κ of 1.6 to 1.8 times the measured one, though two of LaLuO₃ had a third too little. So a rise in κ that comes from adding either may not be real.", "atoms_in_the_cell": {"Hf": 11, "Nb": 2, "O": 67, "Zr": 20}, "density_g_per_cm3": 6.612, "youngs_modulus_gpa": 126.446, "mean_coordination": 6.242, "mean_bond_length_angstrom": 2.101, "formation_energy_ev_per_atom": -3.589, "bulk_modulus_gpa": 117.788, "shear_modulus_gpa": 47.857, "failures": [], "structure_from_the_learned_potential": {"cubic_cell_side_angstrom": 10.846, "positions_angstrom": {"Hf": [[8.975, 9.381, 7.225], [1.982, 2.875, 0.214], [6.035, 8.631, 4.623], [0.438, 6.624, 6.55], [7.276, 3.431, 7.229], [2.987, 5.862, 10.236], [4.811, 1.207, 9.833], [5.999, 1.762, 4.667], [8.466, 0.272, 3.007], [6.06, 9.573, 7.776], [0.53, 0.014, 1.068]], "Nb": [[7.758, 4.07, 3.626], [7.855, 1.224, 9.303]], "O": [[7.255, 10.275, 1.491], [10.299, 0.076, 6.756], [3.553, 7.309, 0.956], [8.025, 2.136, 10.845], [7.13, 1.841, 2.904], [8.553, 7.132, 10.524], [7.876, 2.854, 5.241], [3.168, 2.229, 9.363], [8.819, 2.274, 8.037], [7.754, 8.581, 8.694], [5.132, 5.64, 2.459], [1.57, 4.346, 9.586], [0.653, 3.744, 1.532], [7.127, 7.698, 3.117], [9.273, 9.308, 3.497], [4.363, 10.497, 0.37], [0.661, 2.673, 4.684], [5.22, 2.04, 0.848], [4.33, 1.123, 3.639], [1.506, 10.256, 10.155], [3.73, 4.797, 6.096], [1.227, 6.812, 0.093], [0.6, 2.304, 7.714], [4.867, 9.686, 6.07], [9.556, 3.645, 3.155], [1.228, 4.771, 7.017], [9.601, 4.273, 10.261], [10.484, 6.426, 2.328], [6.591, 10.634, 4.121], [10.049, 9.162, 0.54], [3.476, 4.27, 0.647], [10.734, 5.805, 4.813], [5.694, 2.527, 6.43], [0.706, 8.267, 3.825], [2.091, 10.7, 4.989], [1.905, 9.269, 1.502], [5.699, 3.7, 3.835], [7.521, 0.06, 7.341], [4.814, 6.949, 5.082], [0.667, 0.209, 3.09], [2.313, 5.961, 3.326], [0.379, 1.699, 10.44], [7.567, 4.253, 1.679], [2.194, 7.436, 6.517], [7.342, 8.63, 6.114], [2.725, 3.533, 3.582], [5.523, 7.574, 8.038], [9.992, 8.2, 5.844], [4.892, 9.098, 2.756], [7.078, 5.191, 8.021], [3.817, 5.157, 8.516], [9.668, 1.108, 1.618], [6.237, 8.178, 0.0], [10.391, 6.204, 8.359], [4.404, 10.611, 8.439], [6.582, 10.666, 9.757], [6.24, 2.354, 8.884], [2.231, 1.377, 1.576], [3.153, 7.627, 9.173], [9.45, 4.088, 6.734], [9.479, 0.792, 4.636], [9.243, 10.745, 9.489], [5.712, 5.574, 10.689], [3.076, 2.037, 6.299], [10.547, 8.82, 8.487], [8.065, 5.678, 4.348], [1.84, 10.332, 7.658]], "Zr": [[9.438, 7.283, 3.803], [10.039, 2.206, 5.999], [3.931, 6.681, 7.063], [2.236, 1.496, 3.685], [0.756, 4.446, 3.492], [9.455, 3.17, 1.046], [6.848, 6.636, 9.345], [1.487, 7.413, 2.185], [0.15, 9.986, 4.717], [4.032, 5.087, 4.142], [2.724, 3.575, 7.57], [5.58, 7.481, 1.727], [10.449, 7.488, 9.972], [5.419, 0.188, 2.085], [8.058, 9.272, 10.743], [3.059, 9.056, 10.624], [5.519, 4.092, 1.171], [10.508, 4.101, 8.511], [0.413, 0.34, 8.663], [3.286, 0.098, 6.617]]}}, "structure_relaxed_by_dft": {"cubic_cell_side_angstrom": 10.821, "positions_angstrom": {"Hf": [[8.959, 9.371, 7.219], [1.978, 2.865, 0.222], [6.013, 8.599, 4.61], [0.412, 6.621, 6.551], [7.251, 3.421, 7.226], [2.986, 5.827, 10.212], [4.804, 1.197, 9.803], [6.001, 1.743, 4.674], [8.437, 0.255, 2.996], [6.051, 9.553, 7.745], [0.543, 0.019, 1.08]], "Nb": [[7.733, 4.062, 3.641], [7.849, 1.222, 9.284]], "O": [[7.209, 10.274, 1.475], [10.279, 0.091, 6.742], [3.555, 7.29, 0.934], [7.998, 2.114, 0.021], [7.152, 1.871, 2.931], [8.516, 7.128, 10.517], [7.859, 2.828, 5.264], [3.16, 2.216, 9.329], [8.825, 2.292, 8.045], [7.74, 8.566, 8.673], [5.132, 5.609, 2.444], [1.56, 4.341, 9.582], [0.652, 3.727, 1.533], [7.118, 7.685, 3.094], [9.271, 9.285, 3.462], [4.341, 10.462, 0.348], [0.651, 2.674, 4.672], [5.211, 2.015, 0.84], [4.326, 1.12, 3.637], [1.496, 10.226, 10.128], [3.698, 4.789, 6.089], [1.241, 6.816, 0.084], [0.621, 2.318, 7.698], [4.865, 9.68, 6.03], [9.535, 3.653, 3.174], [1.216, 4.785, 7.015], [9.563, 4.257, 10.255], [10.48, 6.392, 2.309], [6.584, 10.601, 4.086], [10.025, 9.148, 0.54], [3.477, 4.246, 0.648], [10.707, 5.802, 4.807], [5.654, 2.506, 6.434], [0.706, 8.236, 3.812], [2.102, 10.637, 4.967], [1.92, 9.255, 1.491], [5.696, 3.691, 3.877], [7.509, 0.088, 7.324], [4.81, 6.934, 5.088], [0.674, 0.217, 3.094], [2.324, 5.952, 3.318], [0.387, 1.688, 10.421], [7.546, 4.251, 1.696], [2.174, 7.423, 6.485], [7.323, 8.634, 6.105], [2.726, 3.534, 3.573], [5.508, 7.569, 8.016], [9.963, 8.196, 5.826], [4.867, 9.052, 2.763], [7.044, 5.192, 7.976], [3.814, 5.118, 8.502], [9.658, 1.104, 1.62], [6.2, 8.167, 10.799], [10.337, 6.189, 8.357], [4.388, 10.581, 8.408], [6.565, 10.638, 9.715], [6.234, 2.355, 8.871], [2.253, 1.372, 1.575], [3.135, 7.58, 9.113], [9.42, 4.095, 6.719], [9.451, 0.781, 4.622], [9.233, 10.708, 9.445], [5.702, 5.553, 10.649], [3.031, 2.033, 6.208], [10.538, 8.782, 8.45], [8.04, 5.676, 4.364], [1.845, 10.322, 7.635]], "Zr": [[9.421, 7.258, 3.784], [10.003, 2.203, 5.979], [3.899, 6.667, 7.067], [2.236, 1.502, 3.707], [0.755, 4.451, 3.48], [9.426, 3.162, 1.068], [6.836, 6.632, 9.309], [1.503, 7.402, 2.181], [0.152, 9.96, 4.714], [4.03, 5.07, 4.143], [2.697, 3.553, 7.535], [5.571, 7.446, 1.711], [10.422, 7.476, 9.966], [5.356, 0.171, 2.08], [8.026, 9.257, 10.727], [3.045, 9.02, 10.562], [5.517, 4.066, 1.148], [10.476, 4.098, 8.5], [0.425, 0.353, 8.645], [3.289, 0.102, 6.584]]}}, "run_times": ["melt and quench on the learned potential PET-MAD-S 1.6 (with VASP's single points, to correct its pressure), 6 runs (100 to 104 atoms): 7,300 to 7,951 s each on 4 vCPUs (AMD EPYC).", "r²SCAN+rVV10 relaxation in VASP, 6 runs (100 to 104 atoms): 405 to 1,058 s each on 16 vCPUs (AMD EPYC, Intel Xeon).", "r²SCAN response to a field in VASP, 4 runs (100 to 104 atoms): 2,200 to 3,147 s each on 16 vCPUs (AMD EPYC).", "r²SCAN+rVV10 force constants in VASP, 4 runs (100 to 104 atoms): 587 to 880 s each on 16 vCPUs (AMD EPYC, Intel Xeon).", "r²SCAN+rVV10 elastic constants in VASP, 6 runs (100 to 104 atoms): 983 to 1,714 s each on 16 vCPUs (AMD EPYC, Intel Xeon).", "HSE06 levels in VASP, 4 runs (100 to 104 atoms): 319 to 620 s each on 16 vCPUs (AMD EPYC).", "r²SCAN optical spectrum in VASP, 4 runs (100 to 104 atoms): 980 to 1,721 s each on 16 vCPUs (AMD EPYC)."]}